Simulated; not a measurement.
{"formula": "AuSn3Te4", "space_group": "R3m", "property": "Mössbauer parameters", "of": {"nucleus": "119Sn"}, "method": {"name": "r²SCAN+rVV10", "program": "dft", "known_error": "In our tests its isomer shifts missed 27 measured ones by 0.12 mm/s on average, and its splittings were typically a quarter off, and too large for tin(II)."}, "notes": ["The parameters are for atoms at rest. Velocities are for the γ ray of 23.87 keV. The splitting has the sign of eQVzz, for the excited level's tabulated quadrupole moment Q of −132 mb (Stone, IAEA, INDC(NDS)-0833, 2021). A site's number counts its element's sites in the structure's order.", "The isomer shift is against CaSnO₃ or SnO₂, from the density at the nucleus by a straight line that is fitted to the measured shifts of 27 sites. How well it ranks similar crystals hasn't been tested.", "Spin–orbit coupling is left out, which can move the gradients at and beside Au, Sn and Te. In our tests it moved some heavy elements' by next to nothing, and Bi's in Bi₂Se₃ by over half."], "structure": {"cell": {"a": 4.353, "c": 45.352}, "sites": [["Au", "3a", 0, 0, 0], ["Sn", "3a", 0, 0, 0.1807], ["Sn", "3a", 0, 0, 0.5988], ["Sn", "3a", 0, 0, 0.7612], ["Te", "3a", 0, 0, 0.059], ["Te", "3a", 0, 0, 0.3083], ["Te", "3a", 0, 0, 0.4769], ["Te", "3a", 0, 0, 0.8936]], "relaxed_in": "r²SCAN+rVV10", "starting_structure": "a calculated one from the Alexandria database"}, "values": {"sites": {"Sn1": {"isomer_shift_mm_per_s": 3.31, "quadrupole_splitting_mm_per_s": 0.12, "Vzz_1e21_V_per_m2": -1.43, "asymmetry": 0, "Vzz_axis": "along c"}, "Sn2": {"isomer_shift_mm_per_s": 3.13, "quadrupole_splitting_mm_per_s": -0.06, "Vzz_1e21_V_per_m2": 0.68, "asymmetry": 0, "Vzz_axis": "along c"}, "Sn3": {"isomer_shift_mm_per_s": 3.26, "quadrupole_splitting_mm_per_s": 0.27, "Vzz_1e21_V_per_m2": -3.24, "asymmetry": 0, "Vzz_axis": "along c"}}, "mean_isomer_shift_mm_per_s": 3.24}, "ground_state": {"method": "r²SCAN+rVV10", "program": "dft", "energy_above_hull_meV_per_atom": 47, "magnetic_order": "none"}, "notes_on_the_results": {"notes": ["By Löwdin's projections, Sn1's valence shell holds 1.83 s and 2.04 p electrons, of which the p orbital along the axis of Vzz holds 0.70 electrons, and the two across it 0.67 each on average; Sn2's valence shell holds 1.79 s and 2.05 p electrons, of which the p orbital along the axis of Vzz holds 0.68 electrons, and the two across it 0.68 each on average; Sn3's valence shell holds 1.83 s and 2.05 p electrons, of which the p orbital along the axis of Vzz holds 0.72 electrons, and the two across it 0.66 each on average. These counts move charge from anions to cations, so they compare only between sites with like neighbours, and to about 0.03 electron. In our tests an imbalance of under 0.2 electron followed the gradient poorly. In a few test crystals an s electron was worth about +3.6 mm/s of shift, and a p electron −0.4."]}, "run_times": {"this_property": ["r²SCAN+rVV10 single point with electric field gradients, 2 runs (8 atoms): 17 s (2,000 k-points) and 20 s (968 k-points) on 16 vCPUs (AMD EPYC).", "r²SCAN+rVV10 single point (8 atoms, 432 k-points): 47 s on 4 vCPUs (AMD EPYC).", "Together these used 13 vCPU-minutes."]}}